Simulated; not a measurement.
{"property": "capture of carriers at a defect's level", "host": "hexagonal La₂O₃", "formula": "La2O3", "space_group": "P-3m1", "defect": "Al on a site of La", "symbol": "Al_La", "level": "(+1/0)", "series": ["Capture at the levels of Al_La in hexagonal La₂O₃", "Capture at the (+1/0) level of Al_La in hexagonal La₂O₃, alone and with a neighbouring defect", "Capture at the (+1/0) level of defects on a site of La in hexagonal La₂O₃", "Capture at the (+1/0) level of Al on a cation's site, in several hosts"], "method": "Every value is calculated by DFT, and not measured, in our plane-wave PAW DFT code. Each is under its method's name: the screened hybrid HSE06; DD-r²SCAN, which is r²SCAN with a share of 1/ε∞ = 0.225 of unscreened exact exchange; the middle-range hybrid HISS; or plain r²SCAN, whose gap is too narrow. The cell has 120 sites, on r²SCAN's lattice, with one mean-value k-point and smooth cutoffs centred on 510 eV (HSE06 and HISS) and 540 eV (DD-r²SCAN and r²SCAN). Each charge's start came from a search of many sites, shapes and spins in r²SCAN and HSE06, on an earlier build. HSE06 relaxed those starts. To find two states that a downhill path joins, one charge's structure is then given the other charge and relaxed. Each method relaxed both states at those spins, and followed each along the line through the minima, with closed shells kept unpolarised. Lower electronic states were searched for at both minima's structures, and not at the other points. The points take a looser SCF tolerance than the default, which moved a test's energy by under 0.2 meV. Where the carrier leaves its orbital on the defect, the difference of the two curves is extended as a straight line. Levels have Kumagai and Oba's correction (Phys. Rev. B 89, 195205), and count from that method's own band edges. The ions beyond the cell are added, as a second vibration that a point charge displaces, to the relaxation energies, Huang–Rhys factors, light, barriers and cross-sections. Cross-sections follow Alkauskas, Yan and Van de Walle (Phys. Rev. B 90, 075202), on each method's anharmonic curves. All take HSE06's electron–phonon coupling with the bands within 26 meV of the edge, uncorrected for the cell's charge, and a point charge's Sommerfeld factor at HSE06's harmonic mean mass. That analysis is by our own code. There is no spin–orbit coupling, dispersion term, vibrational entropy or narrowing of the gap by vibrations.", "lab_check": {"result": "This kind missed most of the marks that were set before it was compared with measurements. Only its levels passed. The figures are HSE06's, mostly for Si, Ge and GaN, and no gate oxide or silicon nitride was checked.", "levels": "Passed in HSE06 and DD-r²SCAN, and missed in the other two. 55 of 57 were found, and missed by 0.13 eV on average (10% of the gap), and by up to 0.67. DD-r²SCAN's missed by 0.13, HISS's by 0.18 and r²SCAN's by 0.28. Differences within a host missed by 0.14 eV, which is 90% of their mean size, though those over 0.2 eV had the right sign in 93% of pairs. The only three in oxides (Ga₂O₃ and ZnO) were all about 0.4 eV too shallow (34 to 71% of their depth). HSE06's gaps of GaN and AlN are 8% too narrow, and the other hybrids' 5 to 16% too wide. Oxides' gaps may be further off.", "relaxation_energies": "Missed. 20 were too large by 0.17 eV on average (53% of the measured mean), as an offset and not a factor, and the other hybrids' were larger still. In GaN about 0.07 eV of that comes from how the measured ones are defined. Changes within a host were good to 28%, and those over 0.1 eV had the right sign in 96% of pairs. Ten phonon energies were 37% too low, largely as they leave out the ions beyond the cell.", "light": "Missed. All 16 energies were too low, by 0.45 eV on average (17%; DD-r²SCAN's missed by 12% and HISS's by 11%) and by up to 1.3 in ZnO, though changes over 0.2 eV within a host all had the right sign. Ten widths in GaN were within 11% on average, but their order was unreliable.", "cross_sections": "Missed badly. 30 of 44 got a value. The 16 that release under three times their relaxation energy were off by a median factor of 10, and by up to 10⁵. The other 14 were off by a median factor of about 6,000, and by up to 10¹⁰ or more, nearly all too low, as were all 7 at attractive centres.", "barriers": "Missed. The cross-sections' own had a value for only 11, which missed by 0.02 eV on average, or as much as their size. Of the 16 classical barriers on the curves, 8 were under 0.1 eV, and the rest were 0.12 to 2.3 eV. So a high barrier or a small cross-section here doesn't show that the real capture is slow."}, "known_error": "A random sample, of 69 levels of 25 defects, was repeated in HSE06 in a cell about twice as large, at one k-point. In gaps over 2 eV the levels moved by 0.3% of the gap on average, the relaxation energies by 1.5% of their mean and the barriers by 5% of theirs. In narrower gaps those were 1.3%, 7% and 27%, the last mostly in a few cases. Cross-sections typically moved under twofold, but at worst by over 10⁵ (in Ge). By the later, fuller set of those repeats, about one in nine distances between the minima, and one in seven Huang–Rhys factors, moved by 10% or more. Searching 26 crossings in all coordinates changed their barriers by about 20% of their mean, and lowered 5 by over 0.1 eV. In a small cell, VASP's HSE06 repeated 172 sums of the two relaxation energies to 0.3% of their mean in the wider gaps, and to 0.5% in the narrower. In one more it ended in another electronic state, and was 55% higher. A barrier that rests on an extended curve is rough. Searching 61 defects again, with three times the random moves, found a lower state at 7 of their 183 stable charges (4%).", "definitions": "Q is the mass-weighted distance along the straight line from the higher charge's minimum (x = 0) to the lower's (x = 1). A charge's relaxation energy is its energy at the other's structure above its own minimum. Its phonon energy is from the cell's curvature along Q about that minimum, and its Huang–Rhys factor counts the phonons in its relaxation. A barrier on the curves is the least classical energy at which the two states meet, with the carrier at its band's edge. Tunnelling or a crossing off the line can make a real activation energy far lower, and a repulsive centre's field adds to it. Marcus's is (released − λ)²/4λ, for the mean relaxation energy λ, where the two are within twofold. A capture is inverted if it releases more than the final charge's relaxation energy. Light's energies are vertical ones, between the level and that band's edge. They're given where they lie in the gap and both charges keep the carrier on the defect, and don't show that it glows. A width is at half height, for a Gaussian. It takes one vibration along the line for all those in the cell, and so is narrower than they would give wherever soft and stiff ones both take part. A cross-section is for direct capture by many phonons alone, into one final structure, and is the coefficient over √(3kT/m), with the density-of-states mass. It leaves out capture through excited or hydrogen-like states, other vibrations, Auger capture and light, so a real one can be far larger. The carrier is taken to be in its band, though many oxides trap holes by themselves. A host's atom between the sites, with an empty site beside it, has sometimes just swung aside by about 1 Å, with its bonds whole. A small v is a vacancy.", "notes_with_values_in_HSE06_unless_they_name_another_method": ["In this host HSE06 traps a hole with no defect, about 0.29 eV from its band's edge. So a defect binds one only by as much as its level is deeper than that.", "Some of these results are doubtful; see the notes after them."], "band_gap_eV": {"HSE06": 5.24, "DD-r²SCAN": 6.03, "HISS": 5.89, "r²SCAN": 4.23}, "level_above_valence_band_eV": {"HSE06": 0.7, "DD-r²SCAN": 1.25, "HISS": 1.26, "r²SCAN": 0.09}, "distance_between_the_minima_u½Å": {"HSE06": 3.64, "DD-r²SCAN": 3.58, "HISS": 3.62, "r²SCAN": 3.09}, "longest_move_of_an_atom_Å": {"HSE06": 0.26, "DD-r²SCAN": 0.23, "HISS": 0.25, "r²SCAN": 0.16}, "part_of_each_relaxation_energy_from_ions_beyond_the_cell_eV": 0.31, "states": [{"charge": 1, "net_spin_μB": 1, "structure_in_HSE06": "One Al lies 0.83 Å from a 7-fold site of La, with 4 O at 1.80 to 1.81 Å.", "relaxation_is_a_rough_one_from_an_extended_curve_in": "HSE06 and r²SCAN", "relaxation_energy_eV": {"HSE06": 1.0, "DD-r²SCAN": 1.08, "HISS": 1.16, "r²SCAN": 0.73}, "phonon_energy_meV": {"HSE06": 22, "DD-r²SCAN": 23, "HISS": 23, "r²SCAN": 17}, "Huang_Rhys_factor": {"HSE06": 37.0, "DD-r²SCAN": 39.0, "HISS": 42.0, "r²SCAN": 30.0}}, {"charge": 0, "net_spin_μB": 0, "structure_in_HSE06": "One Al lies 0.89 Å from a 7-fold site of La, with 4 O at 1.79 to 1.81 Å.", "relaxation_energy_eV": {"HSE06": 1.18, "DD-r²SCAN": 1.22, "HISS": 1.27, "r²SCAN": 0.9}, "phonon_energy_meV": {"HSE06": 25, "DD-r²SCAN": 25, "HISS": 26, "r²SCAN": 23}, "Huang_Rhys_factor": {"HSE06": 40.0, "DD-r²SCAN": 41.0, "HISS": 42.0, "r²SCAN": 30.0}}], "electron_capture": {"reaction": "Al_La(+1) + e⁻ → Al_La(0)", "centre": "attractive", "energy_released_eV": {"HSE06": 4.54, "DD-r²SCAN": 4.78, "HISS": 4.63, "r²SCAN": 4.14}, "barrier_on_the_curves_eV": {"HSE06": "over 2.5", "DD-r²SCAN": "over 2.5"}, "Marcus's_barrier_eV": {"HSE06": "over 2.5", "DD-r²SCAN": "over 2.5", "HISS": 2.39, "r²SCAN": "over 2.5"}, "emitted_light_eV": {"HSE06": 3.35, "DD-r²SCAN": 3.56, "HISS": 3.36, "r²SCAN": 3.24}, "its_width_at_0_K_eV": {"HSE06": 0.47, "DD-r²SCAN": 0.48, "HISS": 0.49, "r²SCAN": 0.45}, "absorbed_light_that_frees_the_carrier_eV": {"DD-r²SCAN": 5.86, "HISS": 5.79}, "doubts_on_the_cross_section": "In HSE06 the capture releases over three times its relaxation energy, where one vibration gives far too little, and other routes usually take over. An attractive centre often captures much faster through its hydrogen-like states.", "direct_multiphonon_cross_section_at_300_K_cm²": {"HSE06": "under 1e-24", "DD-r²SCAN": "under 1e-24", "HISS": "under 1e-24", "r²SCAN": "under 1e-24"}, "in_HSE06": {"coupling_eV_per_u½Å": 0.009, "coupling_taken_at": "Al_La(+1)", "Sommerfeld_factor_at_300_K": 6.4}}, "hole_capture": {"reaction": "Al_La(0) + h⁺ → Al_La(+1)", "centre": "neutral", "energy_released_eV": {"HSE06": 0.7, "DD-r²SCAN": 1.25, "HISS": 1.26, "r²SCAN": 0.09}, "barrier_rests_on_an_extended_curve_in": "HSE06, DD-r²SCAN, HISS and r²SCAN", "barrier_on_the_curves_eV": {"HSE06": 0.03, "DD-r²SCAN": 0.01, "HISS": 0.0}, "Marcus's_barrier_eV": {"HSE06": 0.03, "DD-r²SCAN": 0.0, "HISS": 0.0, "r²SCAN": 0.16}, "emitted_light_eV": {"DD-r²SCAN": 0.17, "HISS": 0.1}, "absorbed_light_that_frees_the_carrier_eV": {"HSE06": 1.88, "DD-r²SCAN": 2.47, "HISS": 2.53, "r²SCAN": 0.99}, "direct_multiphonon_cross_section_at_300_K_cm²": {"HSE06": 2.9e-15, "DD-r²SCAN": 6.6e-15, "HISS": 7.4e-15, "r²SCAN": 1.5e-17}, "its_range_among_the_hybrids_in_decades": 0.4, "in_HSE06": {"coupling_eV_per_u½Å": 0.012, "coupling_taken_at": "Al_La(+1)", "Sommerfeld_factor_at_300_K": 1.0, "coefficient_at_300_K_cm³_per_s": 2.3e-08, "cross_section_cm²": {"150 K": 3.6e-15, "450 K": 2.5e-15}, "its_activation_energy_near_300_K_eV": -0.01}}, "agreement_between_methods": {"the_level_lies": {"in the gap's lower half": "HSE06, DD-r²SCAN, HISS and r²SCAN"}, "the_lower_barrier_on_the_curves_is": {"the hole's": "HSE06, DD-r²SCAN, HISS and r²SCAN"}, "the_electron's_capture_is": {"inverted": "HSE06, DD-r²SCAN, HISS and r²SCAN"}, "the_hole's_capture_is": {"not inverted": "HSE06 and r²SCAN", "inverted": "DD-r²SCAN and HISS"}, "range_of_λ_among_the_hybrids_as_percent_of_its_mean": 11}, "atoms_in_HSE06": {"orbital_that_takes_the_carrier": "By Löwdin's projections at x = 0.5 and one k-point, which can make like atoms differ, it has 72% on O5 (mostly p) and 6% on La8 (mostly d), and 6% on the half of the atoms that is furthest from the defect.", "bonds_and_near_distances_that_change_most_Å_from_+1_to_0": ["La8–O5 2.664 → 2.390", "O5–La5 2.741 → 2.543", "O5–La4 2.738 → 2.543", "La8–O8 2.320 → 2.436", "La6–O6 2.717 → 2.832", "La7–O7 2.719 → 2.832"], "columns": "atom | place at x = 0, in Å from the defect's middle | move to x = 1, in Å | moments at x = 0 and 1, in μB | Bader charges likewise", "nearest_atoms": ["Al1 | 0.00 0.00 0.00 | 0.00 -0.02 -0.06 | 0.00 0.00 | 2.54 2.54", "O1 | -1.52 0.92 0.27 | -0.02 -0.05 -0.10 | 0.03 0.00 | -1.55 -1.57", "O2 | 1.52 0.92 0.27 | 0.02 -0.05 -0.10 | 0.03 0.00 | -1.55 -1.57", "O3 | 0.00 -1.78 0.23 | 0.00 -0.02 -0.06 | 0.00 0.00 | -1.56 -1.57", "O4 | 0.00 0.00 -1.81 | 0.00 -0.02 -0.07 | 0.00 0.00 | -1.53 -1.53", "La1 | -1.99 1.13 -2.39 | -0.01 -0.01 -0.01 | 0.00 0.00 | 2.14 2.14", "La2 | 1.99 1.14 -2.39 | 0.01 -0.01 -0.01 | 0.00 0.00 | 2.14 2.14", "La3 | 0.00 -2.29 -2.40 | 0.00 -0.03 -0.02 | 0.00 0.00 | 2.14 2.14", "O5 | 0.00 2.38 2.42 | 0.00 0.26 -0.02 | 0.82 0.00 | -0.88 -1.44", "O6 | -2.30 -1.31 2.46 | 0.02 -0.03 -0.04 | 0.00 0.00 | -1.44 -1.44", "O7 | 2.30 -1.31 2.46 | -0.02 -0.03 -0.04 | 0.00 0.00 | -1.44 -1.44", "La4 | -1.97 3.35 0.79 | 0.09 -0.05 0.03 | 0.00 0.00 | 2.15 2.15", "La5 | 1.97 3.35 0.79 | -0.09 -0.06 0.03 | 0.00 0.00 | 2.15 2.15", "La6 | -2.01 1.02 3.83 | 0.04 0.08 -0.01 | 0.00 0.00 | 2.16 2.15", "La7 | 2.01 1.02 3.83 | -0.04 0.08 -0.01 | 0.00 0.00 | 2.16 2.15", "La8 | 0.00 4.62 3.85 | 0.00 -0.08 -0.01 | 0.03 0.00 | 2.14 2.13", "O8 | 0.00 6.86 4.45 | 0.00 0.03 0.02 | 0.02 0.00 | -1.39 -1.41"]}, "curves_in_HSE06": {"columns": "x | Q in u½Å | the cell's energy in eV above its own minimum, of Al_La(+1) | of Al_La(0). Brackets mark a point that the curve leaves out, as one charge's electrons are changing their state there or before it, and a dash one that wasn't obtained.", "points": ["-1.87 | -6.79 | 2.600 | 6.172", "-1.37 | -4.98 | 1.399 | 4.367", "-0.89 | -3.26 | 0.600 | 2.905", "-0.44 | -1.59 | 0.143 | 1.740", "0.00 | 0.00 | 0.000 | 0.876", "0.25 | 0.91 | 0.046 | 0.505", "0.50 | 1.82 | 0.181 | 0.230", "0.75 | 2.73 | 0.392 | 0.059", "1.00 | 3.64 | (0.626) | 0.000", "1.39 | 5.05 | (0.775) | 0.152", "1.77 | 6.43 | – | 0.615", "2.14 | 7.78 | – | 1.414", "2.52 | 9.17 | – | 2.613"]}, "host_crystal": {"primitive_cell_Å": ["3.9352 0.0000 0.0000", "-1.9676 3.4080 0.0000", "0.0000 0.0000 6.1270"], "supercell_matrix": [[2, 4, 0], [2, -2, 0], [-1, -2, -2]], "nearest_image_Å": 13.6, "means_over_directions_in_r²SCAN": {"optical_permittivity": 4.45, "static_permittivity": 26.2, "mean_longitudinal_optical_phonon_meV": 64}, "masses_of_one_band_and_valley_in_HSE06": {"electron": {"density_of_states": 1.0, "harmonic_mean": 1.0}, "hole": {"density_of_states": 2.3, "harmonic_mean": 1.9}}}, "notes_on_the_results": {"notes_with_values_in_HSE06_unless_they_name_another_method": ["With no defect, this host traps two holes in HSE06 as an O–O bond, and this level is little deeper than that, if at all. "]}, "run_times": ["HSE06 relaxation and search for lower electronic states in our DFT code, 3 runs (120 atoms): 22 to 52 s each on one H100.", "HSE06 in our DFT code: both charges' relaxations, the points of both curves, and the searches for lower electronic states (120 atoms): 215 s on one H100.", "HSE06 relaxation of the perfect supercell, and band edges in the primitive cell, in our DFT code (120 atoms): 19 s on one H200.", "HSE06 electron–phonon couplings with the band edges in our DFT code (120 atoms): 209 s on one H100.", "DD-r²SCAN in our DFT code: both charges' relaxations, the points of both curves, and the searches for lower electronic states (120 atoms): 267 s on one H100.", "DD-r²SCAN relaxation of the perfect supercell, and band edges in the primitive cell, in our DFT code (120 atoms): 19 s on one H200.", "HISS in our DFT code: both charges' relaxations, the points of both curves, and the searches for lower electronic states (120 atoms): 292 s on one H100.", "HISS relaxation of the perfect supercell, and band edges in the primitive cell, in our DFT code (120 atoms): 31 s on one H200.", "r²SCAN in our DFT code: both charges' relaxations, the points of both curves, and the searches for lower electronic states (120 atoms): 1,220 s on 32 vCPUs (AMD EPYC 9755).", "r²SCAN relaxation of the perfect supercell, and band edges in the primitive cell, in our DFT code (120 atoms): 18 s on 32 vCPUs (AMD EPYC)."]}